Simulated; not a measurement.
{"formula": "NaTl2CuF8", "space_group": "P-1", "property": "relaxed structure and formation energy", "method": {"name": "r²SCAN", "program": "our DFT code", "known_error": "On oxides and halides in our tests, it missed measured formation enthalpies by 0.07 eV per atom and volumes by 1% on average. Its competing phases and elements may have used any of our builds. Put on one zero, their energies agreed within 0.13 meV per atom in nine of ten, but about one magnetic run in fifty ended in another state."}, "notes": ["The values with spin–orbit coupling rest on a further run, with no atom moved and the spins started along c. All the others leave it out. In our tests on six compounds, our DFT code and VASP differed by 0.01 eV per atom on average in the coupling's effect on the formation energy.", "The hull is built from a list of measured and predicted phases of these elements, in the same method. Most of those were relaxed by a learned potential and then loosely by DFT, which in a few left the potential's cell as it was.", "In our tests the cohesive energies of 22 transition metals missed by 0.4 eV per atom on average, and a compound carries its elements' errors in proportion.", "Without spin–orbit coupling, which lowers free atoms of Tl, Pb, Bi and Po, the cohesive energy is too high.", "The states at the Fermi level are averaged over about 0.1 eV.", "A label such as F1 counts that element's sites, in the structure's order.", "The formation energy is relative to bcc Na, hcp Tl, fcc Cu and F₂ molecules.", "Our list of phases has no other structure of this formula, so none was compared.", "Without a U, r²SCAN can turn an insulating oxide or halide with moments into a metal.", "r²SCAN can give a metal moments that are too large, or that the real one lacks, and can choose the wrong order."], "caution": "Some of these results are doubtful; see the notes after them.", "values": {"formation_energy_eV_per_atom": -2.084, "energy_above_hull_meV_per_atom": 69, "cohesive_energy_eV_per_atom": 3.43, "band_gap_eV": 0.0, "states_at_fermi_level_per_eV_per_atom": 0.17, "unenhanced_sommerfeld_coefficient_mJ_per_K2_per_mol_of_atoms": 0.41, "density_g_per_cm3": 6.5, "volume_Å3_per_atom": 13.78, "magnetic_order": "antiferromagnetic", "kind_of_order_is_decided_in_this_method": false, "net_moment_μB_per_formula_unit": 0.0, "formation_energy_with_spin_orbit_eV_per_atom": -2.059, "band_gap_with_spin_orbit_eV": 0.0, "states_at_fermi_level_with_spin_orbit_per_eV_per_atom": 0.18, "dimensions_of_bonding": 3, "is_polar": false, "nearest_neighbours_Å": {"Cu–F": 1.87, "Na–F": 2.21, "Tl–F": 2.25}, "neighbours": {"Na": "8 F at 2.21 to 2.82 Å", "Tl": "7 F at 2.25 to 2.37 Å", "Cu": "6 F (2 at 1.87, 2 at 1.98 and 2 at 2.75 Å) [CuF₄ square, angles 87 to 93°; 2 more F at 3.03 Å]", "F1": "2 Tl at 2.25 and 2.27 Å (133° apart), 1 Na at 2.53 Å and 1 Cu at 2.75 Å", "F2": "1 Cu at 1.87 Å, 1 Tl at 2.30 Å and 1 Na at 2.33 Å", "F3": "1 Cu at 1.98 Å and 2 Tl at 2.37 Å", "F4": "2 Na at 2.21 and 2.82 Å and 2 Tl at 2.26 and 2.29 Å"}, "shortest_distances_of_other_pairs_Å": {"Na–Tl": 3.63, "Tl–Cu": 3.67, "Na–Cu": 3.72, "Tl–Tl": 3.73}, "lowest_mixture_of_other_formulas": [{"formula": "NaTlF4", "space_group": "P4/mmm", "share_of_atoms": 0.5, "formation_energy_eV_per_atom": -2.377, "structure_is_by_analogy": true}, {"formula": "Tl2F5", "space_group": "P6_3mc", "share_of_atoms": 0.194, "formation_energy_eV_per_atom": -2.025, "structure_is_by_analogy": true}, {"formula": "CuF2", "space_group": "P2_1/c", "share_of_atoms": 0.167, "formation_energy_eV_per_atom": -1.833, "structure_is_from": "the Materials Project"}, {"formula": "TlCuF3", "space_group": "I4/mcm", "share_of_atoms": 0.139, "formation_energy_eV_per_atom": -1.91, "structure_is_from": "our own calculations"}], "energy_above_that_mixture_meV_per_atom": 69}, "structure": {"cell": {"a": 4.147, "b": 5.382, "c": 7.432, "alpha": 86.67, "beta": 88.78, "gamma": 87.13}, "sites": [["Na", "1a", 0, 0, 0], ["Tl", "2i", 0.4321, 0.4928, 0.2488], ["Cu", "1b", 0, 0, 0.5], ["F", "2i", 0.0815, 0.3389, 0.7557], ["F", "2i", 0.1223, 0.1496, 0.2768], ["F", "2i", 0.3634, 0.7474, 0.4981], ["F", "2i", 0.4271, 0.7396, 0.9865]], "relaxed_in": "r²SCAN", "before_relaxation": {"source": "a calculated one from the Alexandria database", "space_group": "P-1", "cell": {"a": 4.212, "b": 5.512, "c": 7.506, "alpha": 86.74, "beta": 88.81, "gamma": 87.41}, "sites": [["Na", "1a", 0, 0, 0], ["Tl", "2i", 0.4309, 0.4916, 0.2487], ["Cu", "1b", 0, 0, 0.5], ["F", "2i", 0.0833, 0.3424, 0.762], ["F", "2i", 0.1314, 0.1515, 0.2769], ["F", "2i", 0.3586, 0.7376, 0.4967], ["F", "2i", 0.4226, 0.7377, 0.9872]]}}, "notes_on_the_results": {"notes": ["DFT reaches this structure both by itself and after a learned potential has taken the relaxation's first steps. No distortion of lower symmetry was looked for, except any that an order of spins or orbitals brings, so the crystal may be unstable against one.", "Through its 8 F, Na shares edges with 2 Na, 6 Tl and 2 Cu, and corners with 2 Tl. Through its 7 F, Tl shares edges with 3 Na, 2 Tl and 1 Cu, and corners with 1 Na, 2 Tl and 3 Cu. Through its 6 F, Cu shares edges with 2 Na and 2 Tl, and corners with 6 Tl.", "The magnetic order is undecided, since the lowest states are too close to rank with confidence.", "Its Fermi level lies about 1.3 eV above a gap of about 0.6 eV, with 2 electrons between them for every 24 atoms."]}, "run_times": {"relaxation_and_ground_state": ["The learned potential PET-MAD, first guess at the structure, which DFT may not use (12 atoms): 19 s on 4 vCPUs (Intel Xeon).", "Our DFT code, r²SCAN single point, 3 runs (12 atoms): from 17 s (112 k-points, light settings) to 21 s (60 k-points, spin-polarised) on 4 vCPUs (Intel Xeon), summing to 57 s.", "Our DFT code, r²SCAN single point, 16 runs (spin-polarised): from 7 s (12 atoms, 120 k-points, light settings) to 81 s (24 atoms, 288 k-points) on 16 vCPUs (Intel Xeon), summing to 5.8 min.", "Our DFT code, r²SCAN relaxation, 4 runs (spin-polarised): from 24 s (12 atoms, 90 k-points, 5 steps) to 95 s (24 atoms, 288 k-points, 5 steps) on 16 vCPUs (Intel Xeon), summing to 4.4 min.", "Our DFT code, r²SCAN single point with band energies (24 atoms, 288 k-points, bands at 370 k-points, spin-polarised): 99 s on 16 vCPUs (Intel Xeon).", "Our DFT code, r²SCAN single point with density of states (24 atoms, 75 k-points, 600-point k-mesh for the density of states, spin-polarised): 55 s on 16 vCPUs (Intel Xeon).", "Our DFT code, r²SCAN+SOC single point with density of states (24 atoms, 75 k-points, 600-point k-mesh for the density of states): 7.6 min on 16 vCPUs (Intel Xeon).", "Together these used 5.5 vCPU-hours."]}}